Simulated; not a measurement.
{"material": "amorphous Al₀.₉Ga₀.₁O₁.₅ on InGaP₂", "family": "amorphous insulators on silicon, germanium and other cubic channels", "design": {"channel": "InGaP2", "host": "Al", "guest": "Ga", "share": 0.1, "nitrogen": 0}, "what": "one periodic stack of amorphous Al₀.₉Ga₀.₁O₁.₅ and InGaP₂(001), with two interfaces", "formula": "Al56Ga30In24O105P40", "method": "A stack is periodic, with two abrupt interfaces on InGaP₂(001), and has no native oxide, interlayer, hydrogen or fixed charge. Both of the channel's faces end in Ga and In. The insulator has just enough extra anions to take the electrons of the faces' cut bonds. The channel is an unstrained, ordered cell of eight atoms, and not a random alloy. The insulator was melted and quenched between the faces by the learned potential PET-MAD, with every mass set to 25 u, under restraints that keep the channel whole, its back bonds free of anions, the anions apart and the film unpolarised. Then r²SCAN relaxed it for up to about eight steps at one k-point, with the channel's inner planes held, and lined up the two sides by the potentials at their atoms. The insulator's edges are medians over 6 cells of the glass alone, which PET-MAD quenched and r²SCAN relaxed. They are from PBE0 with 1/ε∞ of exact exchange, in one snapshot of PET-MAD's zero-point and 300 K vibrations. The channel's edges are HSE06's at r²SCAN's lattice, with the valence edge raised as spin–orbit coupling raises r²SCAN's. The code is our DFT code, but for the channel's lattice and spin–orbit shift and the glass's ε∞, which are VASP's.", "check_against_measurements": {"summary": "This method failed its check, against internal photoemission from one group on 12 channels and photoemission from seven groups on silicon. Between channels, a change in the insulator's conduction edge over the channel's valence edge was 0.68 eV off (root mean square), where 0.5 was allowed and predicting no change gives 0.70. A change of insulator was 0.69 eV off for electrons, against 0.64, and 0.87 for holes, against 0.92. Without silica, both were about twice as far off as predicting no change. Against internal photoemission, the conduction edges of insulators other than silica lay 0.5 eV too low on silicon, on average, and 0.5 eV too high on germanium. Barriers for holes were 0.7 eV too high on average, and Al₂O₃'s and HfO₂'s on silicon 0.9 to 2.3 eV too high. Nine of the alloy channels weren't compared, SiGe among them. The channel's gap, which the barrier for electrons subtracts, is unchecked, as are the density, the permittivity and the bonds.", "properties": {}}, "caveats": ["The potential feels no long-range field, and it sets where the ions near the interface end up, and so the interface's dipole. Melting eight pairs again in r²SCAN moved their mean barriers by up to 0.7 eV, and the standard errors leave that out.", "A stack has a gap if r²SCAN gives it over 0.3 eV at its one k-point. The others are averaged in, and the mean is unsound if they are the majority.", "By our own rule, a cell is partly crystallised if its cations' strongest Bragg peak is over half a perfect crystal's. Glassy ones have 0.15 to 0.4 of it, and some lie between.", "The hybrid's gaps of these glasses can miss those of real films by about 2 eV either way. Silica's is 9.9 eV against a measured 8.9 (Afanas'ev and Stesmans, 2000)."], "this_stack": {"electron_barrier_ev": 2.188, "hole_barrier_ev": 2.869, "r2scan_gap_at_one_k_point_ev": 1.844}, "mean_of_all_stacks": {"electron_barrier_ev": 1.693, "hole_barrier_ev": 3.363, "percent_with_a_gap": 100.0}, "partly_crystallised": false, "strongest_bragg_peak_of_the_cations": 0.137, "mean_atom_of_the_channel_faces": {"bonds_to_insulator_anions": 2.188, "bonds_to_insulator_cations": 0.375, "bonds_along_the_face": 0.0, "share_with_under_four_bonds": 0.0}, "largest_force_left_ev_angstrom": 0.086, "quench_ps": 13.8, "structure_from_learned_potential": {"lattice_angstrom": [[11.355, 0.0, 0.0], [0.0, 11.355, 0.0], [0.0, 0.0, 31.079]], "sites_fractional": [["Ga", 0.0022, 0.002, 0.4467], ["In", 0.2248, 0.2382, 0.4594], ["Ga", 0.0155, 0.5319, 0.452], ["In", 0.2578, 0.7393, 0.4592], ["Ga", 0.5302, 0.0452, 0.4604], ["In", 0.7588, 0.2455, 0.4565], ["Ga", 0.5411, 0.5215, 0.4547], ["In", 0.7478, 0.7855, 0.4667], ["P", 0.1187, 0.384, 0.4127], ["P", 0.3885, 0.1369, 0.4135], ["P", 0.1281, 0.8702, 0.4108], ["P", 0.4034, 0.6333, 0.4116], ["P", 0.6299, 0.3763, 0.4103], ["P", 0.8919, 0.1351, 0.4067], ["P", 0.6143, 0.8904, 0.4151], ["P", 0.8854, 0.6494, 0.4111], ["Ga", 0.0067, 0.2593, 0.3639], ["In", 0.2591, 0.0047, 0.3665], ["Ga", 0.006, 0.7549, 0.3645], ["In", 0.2616, 0.5076, 0.3669], ["Ga", 0.5049, 0.2556, 0.366], ["In", 0.7521, 0.0032, 0.3654], ["Ga", 0.5054, 0.7598, 0.3658], ["In", 0.7613, 0.5104, 0.3662], ["P", 0.1144, 0.125, 0.3197], ["P", 0.3856, 0.375, 0.3197], ["P", 0.1144, 0.625, 0.3197], ["P", 0.3856, 0.875, 0.3197], ["P", 0.6144, 0.125, 0.3197], ["P", 0.8856, 0.375, 0.3197], ["P", 0.6144, 0.625, 0.3197], ["P", 0.8856, 0.875, 0.3197], ["Ga", 0.0, 0.0, 0.274], ["In", 0.25, 0.25, 0.274], ["Ga", 0.0, 0.5, 0.274], ["In", 0.25, 0.75, 0.274], ["Ga", 0.5, 0.0, 0.274], ["In", 0.75, 0.25, 0.274], ["Ga", 0.5, 0.5, 0.274], ["In", 0.75, 0.75, 0.274], ["P", 0.1144, 0.375, 0.2283], ["P", 0.3856, 0.125, 0.2283], ["P", 0.1144, 0.875, 0.2283], ["P", 0.3856, 0.625, 0.2283], ["P", 0.6144, 0.375, 0.2283], ["P", 0.8856, 0.125, 0.2283], ["P", 0.6144, 0.875, 0.2283], ["P", 0.8856, 0.625, 0.2283], ["Ga", 0.0, 0.25, 0.1827], ["In", 0.25, 0.0, 0.1827], ["Ga", 0.0, 0.75, 0.1827], ["In", 0.25, 0.5, 0.1827], ["Ga", 0.5, 0.25, 0.1827], ["In", 0.75, 0.0, 0.1827], ["Ga", 0.5, 0.75, 0.1827], ["In", 0.75, 0.5, 0.1827], ["P", 0.1144, 0.125, 0.137], ["P", 0.3856, 0.375, 0.137], ["P", 0.1144, 0.625, 0.137], ["P", 0.3856, 0.875, 0.137], ["P", 0.6144, 0.125, 0.137], ["P", 0.8856, 0.375, 0.137], ["P", 0.6144, 0.625, 0.137], ["P", 0.8856, 0.875, 0.137], ["Ga", 0.0035, 0.996, 0.0922], ["In", 0.2544, 0.2453, 0.0925], ["Ga", 0.9989, 0.4997, 0.0875], ["In", 0.2543, 0.7402, 0.0913], ["Ga", 0.501, 0.9981, 0.0945], ["In", 0.7584, 0.249, 0.0917], ["Ga", 0.5076, 0.4937, 0.0919], ["In", 0.7597, 0.7378, 0.0905], ["P", 0.1257, 0.3657, 0.0416], ["P", 0.3912, 0.1175, 0.0481], ["P", 0.1125, 0.8642, 0.0478], ["P", 0.3868, 0.6086, 0.0455], ["P", 0.6304, 0.3759, 0.0454], ["P", 0.8972, 0.1253, 0.0457], ["P", 0.613, 0.8694, 0.0528], ["P", 0.8796, 0.6158, 0.0361], ["Ga", 0.044, 0.2094, 0.0003], ["In", 0.2569, 0.9828, 0.0069], ["Ga", 0.9837, 0.7707, 0.9984], ["In", 0.3022, 0.4403, 0.0005], ["Ga", 0.5288, 0.2264, 0.0069], ["In", 0.7463, 0.997, 0.0112], ["Ga", 0.4933, 0.7532, 0.0079], ["In", 0.7106, 0.5154, 0.9859], ["Al", 0.098, 0.1031, 0.6643], ["O", 0.6474, 0.3171, 0.6909], ["Al", 0.1136, 0.6594, 0.5399], ["Al", 0.4249, 0.3376, 0.7481], ["O", 0.303, 0.4535, 0.9355], ["Al", 0.4628, 0.3961, 0.9212], ["O", 0.6723, 0.8987, 0.9346], ["Al", 0.8572, 0.26, 0.628], ["O", 0.415, 0.1474, 0.5939], ["O", 0.4475, 0.0224, 0.9162], ["O", 0.888, 0.635, 0.6495], ["Al", 0.4968, 0.8313, 0.7155], ["Al", 0.1557, 0.5923, 0.623], ["Al", 0.096, 0.1211, 0.5345], ["O", 0.2297, 0.445, 0.8456], ["O", 0.1032, 0.2609, 0.703], ["O", 0.8393, 0.7438, 0.711], ["Ga", 0.7614, 0.8103, 0.7552], ["O", 0.0101, 0.0326, 0.7091], ["O", 0.4193, 0.6252, 0.8113], ["O", 0.2541, 0.1829, 0.8977], ["O", 0.7403, 0.0478, 0.5643], ["Al", 0.9579, 0.9892, 0.8442], ["O", 0.7921, 0.9617, 0.65], ["Al", 0.1244, 0.1396, 0.9181], ["O", 0.2872, 0.3235, 0.7683], ["Al", 0.9772, 0.383, 0.9164], ["O", 0.5771, 0.8966, 0.5976], ["O", 0.3763, 0.3932, 0.5781], ["O", 0.3174, 0.5725, 0.6485], ["O", 0.0463, 0.5461, 0.8014], ["Al", 0.3564, 0.5723, 0.7043], ["Ga", 0.0918, 0.959, 0.7527], ["Al", 0.6316, 0.7441, 0.9219], ["O", 0.3502, 0.2238, 0.5082], ["Ga", 0.9409, 0.8543, 0.5306], ["O", 0.0423, 0.1023, 0.8708], ["Al", 0.3123, 0.9859, 0.7205], ["O", 0.6518, 0.814, 0.5278], ["O", 0.7119, 0.6898, 0.6104], ["O", 0.8261, 0.5505, 0.8675], ["O", 0.8291, 0.7442, 0.8064], ["Al", 0.3738, 0.8854, 0.926], ["O", 0.1709, 0.2022, 0.6223], ["O", 0.4557, 0.4505, 0.711], ["Al", 0.6566, 0.4128, 0.7988], ["Al", 0.3372, 0.7398, 0.5657], ["Al", 0.0876, 0.4143, 0.8236], ["O", 0.6229, 0.8099, 0.6809], ["Al", 0.5004, 0.3049, 0.6039], ["O", 0.6769, 0.1119, 0.8871], ["O", 0.2211, 0.0358, 0.551], ["O", 0.5402, 0.4536, 0.6245], ["Al", 0.6958, 0.2005, 0.5519], ["O", 0.7973, 0.9652, 0.746], ["Al", 0.7337, 0.4373, 0.8937], ["O", 0.375, 0.8754, 0.6809], ["O", 0.8726, 0.7076, 0.5127], ["O", 0.3831, 0.8591, 0.9826], ["O", 0.0233, 0.6139, 0.5821], ["O", 0.8833, 0.8372, 0.5854], ["O", 0.209, 0.0764, 0.7622], ["O", 0.2403, 0.6137, 0.572], ["O", 0.6727, 0.5957, 0.4797], ["O", 0.8918, 0.9257, 0.481], ["O", 0.4537, 0.1238, 0.8323], ["O", 0.4458, 0.9637, 0.7516], ["O", 0.88, 0.8925, 0.9809], ["Al", 0.2156, 0.5193, 0.8967], ["O", 0.8033, 0.2775, 0.5214], ["Al", 0.5514, 0.1933, 0.6882], ["Al", 0.1454, 0.7673, 0.9021], ["Al", 0.5858, 0.4567, 0.678], ["O", 0.6035, 0.6757, 0.9732], ["O", 0.7694, 0.3619, 0.7679], ["Al", 0.5346, 0.654, 0.7726], ["Al", 0.1126, 0.579, 0.7519], ["O", 0.8905, 0.1074, 0.8126], ["O", 0.4695, 0.6667, 0.5815], ["O", 0.1199, 0.4363, 0.6322], ["O", 0.9311, 0.1229, 0.64], ["Al", 0.2203, 0.8421, 0.6616], ["O", 0.8383, 0.4184, 0.9363], ["Al", 0.8688, 0.6597, 0.5942], ["Al", 0.738, 0.6855, 0.6694], ["O", 0.4973, 0.3908, 0.7952], ["O", 0.9984, 0.0234, 0.5623], ["O", 0.0447, 0.7192, 0.7486], ["Al", 0.9394, 0.6387, 0.9023], ["Al", 0.6021, 0.2024, 0.8523], ["Al", 0.6212, 0.9572, 0.5468], ["O", 0.0383, 0.728, 0.9439], ["Ga", 0.9944, 0.7327, 0.8054], ["O", 0.2565, 0.551, 0.7447], ["O", 0.2594, 0.6653, 0.8901], ["O", 0.9511, 0.3269, 0.5897], ["O", 0.4411, 0.4931, 0.8748], ["Al", 0.8019, 0.5727, 0.5086], ["O", 0.1214, 0.708, 0.6618], ["Al", 0.4123, 0.5301, 0.6045], ["Al", 0.886, 0.3922, 0.5444], ["O", 0.2669, 0.0932, 0.6819], ["Al", 0.0409, 0.3915, 0.6808], ["O", 0.6456, 0.1319, 0.7974], ["O", 0.3345, 0.7867, 0.5139], ["Al", 0.7794, 0.1015, 0.7729], ["Al", 0.8709, 0.9944, 0.6], ["Al", 0.1497, 0.9226, 0.5816], ["Al", 0.3912, 0.1446, 0.8835], ["Al", 0.4304, 0.347, 0.5265], ["Ga", 0.4463, 0.657, 0.8696], ["Al", 0.7869, 0.3186, 0.7159], ["O", 0.4897, 0.2628, 0.8925], ["O", 0.89, 0.9192, 0.884], ["O", 0.1958, 0.8788, 0.7199], ["O", 0.4507, 0.6813, 0.7255], ["O", 0.4396, 0.4616, 0.4924], ["O", 0.0576, 0.5153, 0.9105], ["Al", 0.1097, 0.3194, 0.5926], ["Al", 0.8597, 0.0366, 0.6942], ["Al", 0.3765, 0.469, 0.8221], ["O", 0.0286, 0.904, 0.804], ["Al", 0.7387, 0.6447, 0.8347], ["O", 0.621, 0.1109, 0.9786], ["Al", 0.9797, 0.6766, 0.6932], ["O", 0.6826, 0.3475, 0.8505], ["Al", 0.1753, 0.2281, 0.753], ["O", 0.4823, 0.1967, 0.7394], ["O", 0.9837, 0.344, 0.8614], ["O", 0.0347, 0.26, 0.9425], ["Al", 0.3208, 0.1707, 0.638], ["O", 0.8056, 0.7121, 0.9243], ["O", 0.5594, 0.282, 0.5501], ["O", 0.6234, 0.6825, 0.8693], ["O", 0.2244, 0.8954, 0.9134], ["O", 0.7171, 0.2485, 0.6069], ["O", 0.4411, 0.3316, 0.9759], ["O", 0.9132, 0.4658, 0.4931], ["O", 0.8073, 0.1661, 0.7219], ["O", 0.1348, 0.0888, 0.9734], ["O", 0.0283, 0.523, 0.7092], ["Ga", 0.3701, 0.0899, 0.5424], ["O", 0.4883, 0.0007, 0.5186], ["Al", 0.6034, 0.0411, 0.9267], ["O", 0.4407, 0.2611, 0.6565], ["O", 0.1205, 0.9583, 0.637], ["O", 0.5816, 0.0536, 0.6754], ["Al", 0.9899, 0.21, 0.8337], ["O", 0.03, 0.7223, 0.8642], ["O", 0.6039, 0.7923, 0.7666], ["Al", 0.8284, 0.8659, 0.9285], ["O", 0.6515, 0.1248, 0.4878], ["O", 0.6146, 0.4568, 0.9301], ["Al", 0.5, 0.0868, 0.7802], ["O", 0.0981, 0.8162, 0.5412], ["O", 0.4699, 0.7749, 0.9092], ["O", 0.1198, 0.2736, 0.5389], ["O", 0.654, 0.5681, 0.7957], ["O", 0.0749, 0.2784, 0.7942], ["Al", 0.604, 0.7479, 0.5783], ["O", 0.1247, 0.6158, 0.4857], ["O", 0.8885, 0.3495, 0.674], ["O", 0.8099, 0.5218, 0.562], ["O", 0.2681, 0.8317, 0.6032], ["O", 0.0985, 0.1051, 0.4782], ["Al", 0.6373, 0.9356, 0.6483], ["O", 0.6729, 0.5668, 0.6954]]}, "structure_after_r2scan": {"lattice_angstrom": [[11.355, 0.0, 0.0], [0.0, 11.355, 0.0], [0.0, 0.0, 31.079]], "sites_fractional": [["Ga", 0.9916, 0.9972, 0.4463], ["In", 0.2101, 0.2341, 0.4594], ["Ga", 0.0039, 0.5284, 0.4522], ["In", 0.2465, 0.7343, 0.4601], ["Ga", 0.5168, 0.0464, 0.4599], ["In", 0.7505, 0.2427, 0.4558], ["Ga", 0.5305, 0.5169, 0.4534], ["In", 0.734, 0.7817, 0.4663], ["P", 0.1101, 0.3823, 0.4125], ["P", 0.3783, 0.1384, 0.4127], ["P", 0.1208, 0.8666, 0.411], ["P", 0.3955, 0.6329, 0.4117], ["P", 0.6233, 0.3737, 0.4094], ["P", 0.8852, 0.1334, 0.4061], ["P", 0.6038, 0.8893, 0.4147], ["P", 0.878, 0.649, 0.4107], ["Ga", 0.003, 0.2563, 0.3638], ["In", 0.2544, 0.0003, 0.3669], ["Ga", 0.0017, 0.751, 0.3643], ["In", 0.2571, 0.5037, 0.3674], ["Ga", 0.5006, 0.2524, 0.3656], ["In", 0.7467, 0.9985, 0.3659], ["Ga", 0.5015, 0.7568, 0.3658], ["In", 0.7577, 0.507, 0.3664], ["P", 0.1144, 0.125, 0.3197], ["P", 0.3856, 0.375, 0.3197], ["P", 0.1144, 0.625, 0.3197], ["P", 0.3856, 0.875, 0.3197], ["P", 0.6144, 0.125, 0.3197], ["P", 0.8856, 0.375, 0.3197], ["P", 0.6144, 0.625, 0.3197], ["P", 0.8856, 0.875, 0.3197], ["Ga", 0.0, 0.0, 0.274], ["In", 0.25, 0.25, 0.274], ["Ga", 0.0, 0.5, 0.274], ["In", 0.25, 0.75, 0.274], ["Ga", 0.5, 0.0, 0.274], ["In", 0.75, 0.25, 0.274], ["Ga", 0.5, 0.5, 0.274], ["In", 0.75, 0.75, 0.274], ["P", 0.1144, 0.375, 0.2283], ["P", 0.3856, 0.125, 0.2283], ["P", 0.1144, 0.875, 0.2283], ["P", 0.3856, 0.625, 0.2283], ["P", 0.6144, 0.375, 0.2283], ["P", 0.8856, 0.125, 0.2283], ["P", 0.6144, 0.875, 0.2283], ["P", 0.8856, 0.625, 0.2283], ["Ga", 0.0, 0.25, 0.1827], ["In", 0.25, 0.0, 0.1827], ["Ga", 0.0, 0.75, 0.1827], ["In", 0.25, 0.5, 0.1827], ["Ga", 0.5, 0.25, 0.1827], ["In", 0.75, 0.0, 0.1827], ["Ga", 0.5, 0.75, 0.1827], ["In", 0.75, 0.5, 0.1827], ["P", 0.1144, 0.125, 0.137], ["P", 0.3856, 0.375, 0.137], ["P", 0.1144, 0.625, 0.137], ["P", 0.3856, 0.875, 0.137], ["P", 0.6144, 0.125, 0.137], ["P", 0.8856, 0.375, 0.137], ["P", 0.6144, 0.625, 0.137], ["P", 0.8856, 0.875, 0.137], ["Ga", 0.0002, 0.9981, 0.0923], ["In", 0.2508, 0.249, 0.0924], ["Ga", 0.9953, 0.5017, 0.0874], ["In", 0.2506, 0.7436, 0.0913], ["Ga", 0.4983, 0.0004, 0.0945], ["In", 0.7541, 0.2531, 0.0915], ["Ga", 0.5044, 0.4961, 0.0916], ["In", 0.7566, 0.7406, 0.0901], ["P", 0.1187, 0.3668, 0.0415], ["P", 0.387, 0.1203, 0.0481], ["P", 0.1058, 0.8652, 0.0472], ["P", 0.3812, 0.6106, 0.0454], ["P", 0.6251, 0.3785, 0.0444], ["P", 0.8911, 0.1265, 0.0458], ["P", 0.6076, 0.8714, 0.0521], ["P", 0.8735, 0.6161, 0.0354], ["Ga", 0.0353, 0.2112, 0.0001], ["In", 0.2486, 0.9888, 0.0077], ["Ga", 0.9743, 0.7726, 0.9979], ["In", 0.294, 0.4432, 0.0003], ["Ga", 0.5216, 0.2302, 0.0059], ["In", 0.7388, 0.0016, 0.0105], ["Ga", 0.484, 0.7574, 0.0075], ["In", 0.7002, 0.5186, 0.984], ["Al", 0.076, 0.099, 0.6639], ["O", 0.6277, 0.3124, 0.6875], ["Al", 0.0978, 0.6544, 0.5402], ["Al", 0.4009, 0.3371, 0.7473], ["O", 0.2891, 0.454, 0.9351], ["Al", 0.4499, 0.3988, 0.9206], ["O", 0.6593, 0.8994, 0.9338], ["Al", 0.8425, 0.2561, 0.6271], ["O", 0.3931, 0.1429, 0.5939], ["O", 0.4339, 0.0262, 0.9163], ["O", 0.8703, 0.6299, 0.6493], ["Al", 0.4776, 0.8304, 0.7151], ["Al", 0.1379, 0.588, 0.6237], ["Al", 0.0807, 0.1167, 0.5344], ["O", 0.2146, 0.4449, 0.8451], ["O", 0.076, 0.2517, 0.701], ["O", 0.8193, 0.7415, 0.7101], ["Ga", 0.742, 0.8087, 0.7544], ["O", 0.9883, 0.0244, 0.708], ["O", 0.3984, 0.6329, 0.8125], ["O", 0.2379, 0.1853, 0.8966], ["O", 0.7224, 0.0426, 0.5625], ["Al", 0.9412, 0.9873, 0.8442], ["O", 0.7717, 0.9589, 0.649], ["Al", 0.1097, 0.1401, 0.9177], ["O", 0.2608, 0.3167, 0.7625], ["Al", 0.9618, 0.3817, 0.916], ["O", 0.5577, 0.8913, 0.597], ["O", 0.3536, 0.3893, 0.5759], ["O", 0.2986, 0.5694, 0.6487], ["O", 0.0296, 0.5423, 0.8011], ["Al", 0.3387, 0.5709, 0.7045], ["Ga", 0.0689, 0.951, 0.7518], ["Al", 0.616, 0.7465, 0.9214], ["O", 0.3367, 0.2168, 0.507], ["Ga", 0.9264, 0.8512, 0.5301], ["O", 0.0264, 0.1003, 0.8706], ["Al", 0.2904, 0.9821, 0.7212], ["O", 0.6346, 0.8079, 0.5273], ["O", 0.6958, 0.6872, 0.6097], ["O", 0.8091, 0.5518, 0.8665], ["O", 0.8104, 0.7423, 0.8053], ["Al", 0.3597, 0.89, 0.9266], ["O", 0.152, 0.196, 0.6214], ["O", 0.4364, 0.4477, 0.7099], ["Al", 0.6326, 0.4154, 0.7974], ["Al", 0.3209, 0.7368, 0.5664], ["Al", 0.074, 0.4103, 0.8223], ["O", 0.603, 0.8072, 0.6802], ["Al", 0.4732, 0.2999, 0.6033], ["O", 0.6623, 0.1138, 0.8863], ["O", 0.2043, 0.0287, 0.5501], ["O", 0.516, 0.4476, 0.6232], ["Al", 0.6782, 0.1971, 0.5511], ["O", 0.7766, 0.9638, 0.7453], ["Al", 0.7177, 0.4381, 0.8922], ["O", 0.3552, 0.8731, 0.6812], ["O", 0.8596, 0.7044, 0.5111], ["O", 0.373, 0.8641, 0.983], ["O", 0.0071, 0.6097, 0.5821], ["O", 0.867, 0.833, 0.5846], ["O", 0.1845, 0.0697, 0.7618], ["O", 0.2248, 0.6093, 0.5723], ["O", 0.6627, 0.5915, 0.4774], ["O", 0.8797, 0.9205, 0.4795], ["O", 0.4365, 0.1249, 0.8321], ["O", 0.4258, 0.9649, 0.7514], ["O", 0.8696, 0.8937, 0.9804], ["Al", 0.1986, 0.5182, 0.8967], ["O", 0.7857, 0.2764, 0.5208], ["Al", 0.5297, 0.191, 0.6877], ["Al", 0.1309, 0.768, 0.9015], ["Al", 0.5652, 0.4524, 0.6764], ["O", 0.5906, 0.6776, 0.9723], ["O", 0.742, 0.3654, 0.765], ["Al", 0.513, 0.6593, 0.7741], ["Al", 0.0944, 0.5765, 0.7516], ["O", 0.8734, 0.1054, 0.8125], ["O", 0.4522, 0.6612, 0.5813], ["O", 0.1031, 0.4316, 0.6323], ["O", 0.9136, 0.1182, 0.639], ["Al", 0.2008, 0.8385, 0.6617], ["O", 0.8224, 0.4178, 0.9348], ["Al", 0.8526, 0.656, 0.5943], ["Al", 0.7197, 0.6817, 0.6686], ["O", 0.4714, 0.3953, 0.7944], ["O", 0.9809, 0.0186, 0.5611], ["O", 0.0238, 0.7158, 0.7482], ["Al", 0.9247, 0.6382, 0.9019], ["Al", 0.586, 0.203, 0.8516], ["Al", 0.6034, 0.9507, 0.5465], ["O", 0.0254, 0.7289, 0.9431], ["Ga", 0.9754, 0.7301, 0.8053], ["O", 0.2395, 0.5521, 0.7453], ["O", 0.2443, 0.6643, 0.8898], ["O", 0.9373, 0.3232, 0.589], ["O", 0.4275, 0.4978, 0.8749], ["Al", 0.7892, 0.5693, 0.508], ["O", 0.1018, 0.7045, 0.6615], ["Al", 0.3892, 0.5259, 0.6035], ["Al", 0.8694, 0.3886, 0.5446], ["O", 0.2448, 0.0889, 0.6825], ["Al", 0.0205, 0.3872, 0.6803], ["O", 0.6284, 0.1313, 0.7971], ["O", 0.3232, 0.7833, 0.5145], ["Al", 0.7618, 0.0995, 0.7726], ["Al", 0.8523, 0.9906, 0.5992], ["Al", 0.1325, 0.9179, 0.5816], ["Al", 0.3758, 0.1474, 0.8834], ["Al", 0.4143, 0.3418, 0.5253], ["Ga", 0.4251, 0.662, 0.8712], ["Al", 0.7647, 0.3168, 0.7142], ["O", 0.4746, 0.2654, 0.8917], ["O", 0.8729, 0.9162, 0.8835], ["O", 0.1757, 0.8733, 0.7195], ["O", 0.4325, 0.68, 0.726], ["O", 0.4271, 0.4521, 0.4895], ["O", 0.0414, 0.5148, 0.9105], ["Al", 0.0955, 0.3158, 0.5921], ["Al", 0.8384, 0.0339, 0.6935], ["Al", 0.3606, 0.4777, 0.8234], ["O", 0.0085, 0.9004, 0.8038], ["Al", 0.7197, 0.6456, 0.8343], ["O", 0.6126, 0.1132, 0.9776], ["Al", 0.9601, 0.6728, 0.6931], ["O", 0.6634, 0.3497, 0.8488], ["Al", 0.15, 0.2199, 0.7507], ["O", 0.4663, 0.1985, 0.7396], ["O", 0.9708, 0.3423, 0.8611], ["O", 0.0191, 0.259, 0.9422], ["Al", 0.2995, 0.1634, 0.6384], ["O", 0.7925, 0.7099, 0.9249], ["O", 0.5396, 0.2761, 0.5507], ["O", 0.6069, 0.6879, 0.8688], ["O", 0.2113, 0.8953, 0.9126], ["O", 0.7061, 0.2437, 0.6048], ["O", 0.4316, 0.335, 0.9753], ["O", 0.9009, 0.4617, 0.4929], ["O", 0.7894, 0.1649, 0.7216], ["O", 0.126, 0.0913, 0.9731], ["O", 0.0115, 0.5189, 0.7089], ["Ga", 0.3532, 0.084, 0.5421], ["O", 0.4746, 0.9996, 0.5176], ["Al", 0.5911, 0.0426, 0.9262], ["O", 0.4168, 0.2567, 0.6563], ["O", 0.102, 0.9545, 0.6364], ["O", 0.5615, 0.0523, 0.674], ["Al", 0.973, 0.2078, 0.8336], ["O", 0.0156, 0.7202, 0.8636], ["O", 0.5841, 0.7951, 0.7662], ["Al", 0.8152, 0.8637, 0.9288], ["O", 0.6372, 0.1271, 0.4858], ["O", 0.6003, 0.4601, 0.929], ["Al", 0.4819, 0.0874, 0.7801], ["O", 0.0834, 0.8111, 0.5406], ["O", 0.4543, 0.7789, 0.9099], ["O", 0.1061, 0.2691, 0.5383], ["O", 0.6314, 0.5707, 0.7957], ["O", 0.0544, 0.275, 0.7929], ["Al", 0.5861, 0.7424, 0.578], ["O", 0.1134, 0.6112, 0.4859], ["O", 0.8685, 0.3475, 0.6728], ["O", 0.7947, 0.5195, 0.5613], ["O", 0.2505, 0.8274, 0.6035], ["O", 0.0858, 0.101, 0.4778], ["Al", 0.6171, 0.9329, 0.6479], ["O", 0.6534, 0.5621, 0.6928]]}, "definitions": "The barrier for holes is the channel's valence edge less the insulator's, and that for electrons is the insulator's conduction edge less the channel's. By our own rule, the glass's valence edge passes over one filled level for every 20 anions, which in oxides usually puts it 0.2 to 0.7 eV under the highest, and with nitrogen can put it further. Its conduction edge passes over up to as many empty levels that are spread over fewer than ten atoms.", "run_times": ["r²SCAN and HSE06 on the channel's crystal in our DFT code (8 atoms): 85 s on 16 vCPUs (Intel Xeon).", "melt, quench and vibrations of the glass with PET-MAD, 6 runs (125 atoms): 2,882 to 3,469 s each on 4 vCPUs (AMD EPYC).", "r²SCAN relaxation of the glass in our DFT code, 6 runs (125 atoms): 82 to 259 s each on 16 vCPUs (AMD EPYC).", "levels of the glass in our DFT code, once with HSE06 and twice with dielectric-dependent PBE0, 6 runs (125 atoms): 186 to 327 s each on 16 vCPUs (AMD EPYC).", "melt and quench of the insulator on the channel with PET-MAD, 10 runs (255 atoms): 590 to 1,757 s each on 16 vCPUs (AMD EPYC, Intel Xeon).", "r²SCAN relaxation of the stack in our DFT code, 10 runs (255 atoms): 200 to 694 s each on 16 vCPUs (AMD EPYC, Intel Xeon)."]}